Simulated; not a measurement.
{"formula": "Pt5Ga", "space_group": "Cmmm", "property": "orbital make-up of the electronic states", "method": {"name": "r²SCAN, with Löwdin's projections of the states", "program": "our DFT code", "known_error": "In our tests on 61 crystals, our DFT code and VASP agreed within 0.05 eV on a centre and 1 point on a share nine times in ten, but another choice of orbitals often changes a share by 10 to 60% of itself, and typically moves a centre by 0.1 eV, or by 0.3 for an early metal's d and 0.7 for a metal's p."}, "notes": ["Our DFT code projects the states on free atoms' orbitals, made orthogonal by Löwdin's method, and our own script averages over energy, so counts and shares are approximate.", "A shell's centre is the mean energy of the middle 80% of its filled states, over all its element's atoms, and its marks are the means around their 10% and 90% points. Its count includes its share of the bonds, so a formally empty shell has one too.", "Energies are from the Fermi level, and states are counted down to −12 eV, or −17 for Ga 4s and Ga 4p. A shell may have gaps between its marks, so its centre is a mean and needn't be a level. Weight in a distant band can pull a mark far out, and the centre too.", "Densities of states are of both spins, and are converged to about 5%, except beside narrow peaks and in dips. Those at the Fermi level are averaged over about 0.1 eV, so beside a steep edge they take in its tail.", "The rest of the states lies in shells that aren't named, such as most elements' outer s, or in no orbital, as between the atoms. Most metals' empty p shells aren't projected on, so their neighbours' counts and shares take in part of that weight.", "These states are calculated without spin–orbit coupling, which would split Pt 5d."], "structure": {"cell": {"a": 3.946, "b": 11.691, "c": 3.917}, "sites": [["Pt", "2a", 0, 0, 0], ["Pt", "4i", 0, 0.3339, 0], ["Pt", "4j", 0, 0.16, 0.5], ["Ga", "2c", 0.5, 0, 0.5]], "relaxed_in": "r²SCAN", "starting_structure": "a calculated one from the Alexandria database"}, "values": {"filled_shells": {"Pt 5d": {"electrons_per_atom": 8.9, "centre_eV": -3.49, "lower_mark_eV": -6.2, "upper_mark_eV": -1.0}, "Ga 4s": {"electrons_per_atom": 1.2, "centre_eV": -7.73, "lower_mark_eV": -10.0, "upper_mark_eV": -1.9}, "Ga 4p": {"electrons_per_atom": 2.2, "centre_eV": -5.1, "lower_mark_eV": -7.9, "upper_mark_eV": -1.8}}, "states_at_the_fermi_level_per_eV_per_atom": 0.88, "mean_states_per_eV_per_atom_in_ranges_from_the_fermi_level": {"−1.5 to 0 eV": 1.0, "−0.3 to 0 eV": 0.8, "0 to 0.3 eV": 0.75, "0 to 1.5 eV": 0.42}, "shares_at_the_fermi_level_percent": {"Pt 5d": 91, "Ga 4p": 2, "Ga 4s": 2, "the rest": 5}, "states_at_the_fermi_level_per_eV_per_atom_of_its_element": {"Pt 5d": 0.96, "Ga 4s": 0.11, "Ga 4p": 0.11}}, "ground_state": {"method": "r²SCAN", "program": "our DFT code", "energy_above_hull_meV_per_atom": 21, "magnetic_order": "none"}, "notes_on_the_results": {"notes": ["Within 1.5 eV of the Fermi level the density of states, per eV and atom and averaged over about 0.1 eV, is highest (1.44) at −1.25 eV. Within 1.5 eV of the Fermi level it is lowest (0.22) at +1.25 eV."]}, "run_times": {"this_property": ["Our DFT code, r²SCAN single point with density of states (6 atoms, 900 k-points, 5,508-point k-mesh for the density of states): 24 s on 16 vCPUs (AMD EPYC)."]}}